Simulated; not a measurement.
{"formula": "Sr2SnBiP", "space_group": "P2_1/m", "property": "Seebeck coefficient against doping and temperature", "of": {"carriers": "electrons"}, "method": {"name": "Boltzmann equation at a constant relaxation time, on r²SCAN's bands with spin–orbit coupling and without rVV10", "program": "The DFT code and BoltzTraP2 26.3.1", "known_error": "In our tests on 18 doped crystals with gaps under 1 eV in r²SCAN, it missed 76 measured coefficients by 24 μV/K in the median, and nine in ten by under 100. Our checks add no k-points between the lines that a note describes, so a value can occasionally be off by several times what they show, above all where many bands cross near an edge, as in a supercell."}, "notes": ["The undoped values hang on the gap, and the coefficient above all on the assumption that electrons and holes have the same relaxation time. At 300 K they hold only for a perfect crystal, since a real one's defects can outnumber so few carriers.", "Each mass is that of one parabolic band with as many electrons and the same conductivity or Seebeck coefficient. Those are of the electrons alone, and count the undoped crystal's own among them.", "The values without an axis are for grains of all orientations side by side. In so low a symmetry the axes are the conductivity's principal ones, which are found anew at each doping and temperature.", "While one sign of carrier conducts, the coefficient depends on how the relaxation time changes with energy, and not on its length. The second set of values has scattering in proportion to the density of states, which in doped crystals missed measurements by more, nearly always falling short, and sometimes had the wrong sign.", "Doping only moves the Fermi level in the static crystal's bands, which is crude at 10²¹ per cm³. Phonon drag and polarons are left out, and whether the crystal can be so doped or so heated isn't calculated.", "The remaining notes are on the crystal's structure and ground state.", "The ground state's two gaps alone don't show whether spin–orbit coupling has inverted the bands.", "Without spin–orbit coupling, the gap in r²SCAN+rVV10 of a compound of Pb, Bi or Po can be far wider than the real one, as it is in PbTe and Bi₂Te₃.", "With spin–orbit coupling a gap in r²SCAN+rVV10 is usually too narrow, unless the bands are inverted, so it needn't be nearer the real one than the gap without."], "caution": "Some of these results are doubtful; see the notes after them.", "structure": {"cell": {"a": 7.124, "b": 4.492, "c": 10.996, "beta": 105.62}, "sites": [["Sr", "2e", 0.1285, 0.25, 0.3648], ["Sr", "2e", 0.7746, 0.25, 0.0107], ["Sn", "2e", 0.3424, 0.25, 0.7804], ["Bi", "2e", 0.6381, 0.25, 0.3923], ["P", "2e", 0.0013, 0.25, 0.8238]], "relaxed_in": "r²SCAN+rVV10", "starting_structure": "a calculated one from the Alexandria database"}, "values": {"net_doping_per_cm3": [1e+18, 1e+19, 1e+20, 1e+21], "seebeck_coefficient_microvolt_per_K": {"300 K": [-307, -132, -37, null], "600 K": [-274, -209, -84, null], "900 K": [-195, -222, -139, -88]}, "seebeck_coefficient_with_scattering_by_density_of_states_microvolt_per_K": {"300 K": [-260, -92, -8, null], "600 K": [-283, -156, -17, null], "900 K": [-215, -178, -44, 74]}, "seebeck_coefficient_by_axis_microvolt_per_K": {"best conducting": {"300 K": [-308, -132, -38, null], "600 K": [-284, -211, -85, null], "900 K": [-210, -227, -138, -84]}, "second": {"300 K": [-305, -129, -32, null], "600 K": [-287, -204, -82, null], "900 K": [-203, -224, -142, -97]}, "third": {"300 K": [-311, -135, -37, null], "600 K": [-159, -209, -89, null], "900 K": [-69, -166, -146, -87]}}, "conductivity_over_relaxation_time_1e18_per_ohm_m_s": {"300 K": [0.17, 1.6, 12, null], "600 K": [0.3, 1.5, 11, null], "900 K": [1.1, 1.7, 9.5, 41]}, "conductivity_over_relaxation_time_by_axis_1e18_per_ohm_m_s": {"best conducting": {"300 K": [0.34, 3.2, 26, null], "600 K": [0.61, 3.0, 24, null], "900 K": [2.2, 3.5, 19, 81]}, "second": {"300 K": [0.13, 1.2, 8.6, null], "600 K": [0.22, 1.1, 7.9, null], "900 K": [0.81, 1.3, 6.8, 33]}, "third": {"300 K": [0.034, 0.33, 2.7, null], "600 K": [0.074, 0.32, 2.5, null], "900 K": [0.31, 0.42, 2.2, 9.8]}}, "undoped_seebeck_coefficient_microvolt_per_K": {"300 K": -342, "600 K": -232, "900 K": -188}, "undoped_seebeck_coefficient_with_scattering_by_density_of_states_microvolt_per_K": {"300 K": -525, "600 K": -303, "900 K": -218}, "undoped_seebeck_coefficient_by_axis_microvolt_per_K": {"best conducting": {"300 K": -344, "600 K": -248, "900 K": -204}, "second": {"300 K": -435, "600 K": -255, "900 K": -195}, "third": {"300 K": -74, "600 K": -53, "900 K": -54}}, "undoped_conductivity_over_relaxation_time_1e18_per_ohm_m_s": {"300 K": 0.004, "600 K": 0.23, "900 K": 1.1}, "undoped_conductivity_over_relaxation_time_by_axis_1e18_per_ohm_m_s": {"best conducting": {"300 K": 0.0081, "600 K": 0.45, "900 K": 2.1}, "second": {"300 K": 0.0029, "600 K": 0.16, "900 K": 0.77}, "third": {"300 K": 0.0011, "600 K": 0.063, "900 K": 0.3}}, "undoped_carriers_of_each_sign_per_cm3": {"300 K": 1.9e+16, "600 K": 1.2e+18, "900 K": 7.2e+18}, "fermi_level_above_the_conduction_band_bottom_eV": {"300 K": [-0.02, 0.06, 0.28, null], "600 K": [-0.08, 0.03, 0.26, null], "900 K": [-0.06, -0.01, 0.2, 0.49]}, "conductivity_mass_in_electron_masses": {"300 K": [0.17, 0.18, 0.23, null], "600 K": [0.19, 0.19, 0.25, null], "900 K": [0.23, 0.23, 0.3, 0.68]}, "seebeck_mass_in_electron_masses": {"300 K": [0.23, 0.24, 0.26, null], "600 K": [0.24, 0.25, 0.32, null], "900 K": [0.29, 0.3, 0.4, 1.0]}, "highest_power_factor_over_relaxation_time_1e10_W_per_m_K2_s": {"300 K": 8.8, "600 K": 23, "900 K": 32}, "doping_at_that_power_factor_per_cm3": {"300 K": 6e+20, "600 K": 8e+20, "900 K": 8e+20}, "seebeck_coefficient_at_that_power_factor_microvolt_per_K": {"300 K": -49, "600 K": -76, "900 K": -95}, "with_a_coefficient_of_at_least_100_microvolt_per_K": {"highest_power_factor_over_relaxation_time_1e10_W_per_m_K2_s": {"300 K": 2.8, "600 K": null, "900 K": 32}, "doping_at_that_power_factor_per_cm3": {"300 K": 9e+18, "600 K": null, "900 K": 7e+20}, "seebeck_coefficient_at_that_power_factor_microvolt_per_K": {"300 K": -136, "600 K": null, "900 K": -100}}, "gap_of_these_bands_eV": 0.3}, "ground_state": {"method": "r²SCAN+rVV10", "program": "dft", "energy_above_hull_meV_per_atom": 54, "magnetic_order": "none"}, "notes_on_the_results": {"notes": ["The undoped crystal's own electrons and holes change the coefficient by 10 μV/K or more up to 10¹⁸ per cm³ at 600 K and up to 10¹⁹ at 900 K, and the second set's often at heavier doping and lower temperature too. Those values hang on the gap, and on giving electrons and holes the same relaxation time. r²SCAN usually makes a gap too narrow. HSE06 gives these bands a gap of 0.40 eV.", "The bands have a gap of 0.30 eV, against a gap of 0.47 eV without spin–orbit coupling.", "Within 0.3 eV of their bottom, the conduction bands have minima at the zone-boundary point k = (0.5, 0, 0) (one valley). Here k is in the reciprocal axes of the conventional cell. Valleys with a barrier of under 15 meV between them count as one. Where two bands cross, the interpolation can make the crossing look like a valley.", "The sums count the calculated bands' states within 1.2 eV of the band edges, with BoltzTraP2's limit on the Fermi function's argument (fd._FD_XMAX) set to 60. For the second set, our script finds the mean squared velocity at each energy in bins of 0.005 meV, on up to eight randomly shifted k-meshes.", "BoltzTraP2 interpolated the bands from 662 k-points that symmetry leaves distinct, and misses further points near the edges by about 1 meV. The crystal's lattice planes lie up to 10.6 Å apart, so each k-point near a band edge was put on a line of 12 across the zone, at right angles to those planes. As a check, the sums were repeated with lines of half as many, and with a Fourier series that is smoother from one line to the next, each time with other random shifts. That changes the given tables of Seebeck coefficients and conductivities by 4% or less, with a coefficient's size taken as at least 86 μV/K and at most 500. Any that it changes by over 5%, or doesn't give, is null, as is an axis's coefficient wherever its conductivity is. So is any mass or power factor that rests on one, or itself changes by over 10%, or whose best doping isn't settled.", "A null Seebeck coefficient at one doping is where the Fermi level would lie over 0.5 eV beyond the gap, which wasn't calculated.", "The highest power factor is sought among the dopings of 10¹⁷ to 10²¹ per cm³ that give the coefficient the carriers' own sign, and leave the Fermi level within 0.5 eV of the gap. At 300 and 600 K it is still rising at one of those limits. At 300, 600 and 900 K its coefficient is under 100 μV/K in size, so the carriers' own conduction of heat would leave a poor thermoelectric."]}, "run_times": {"this_property": ["r²SCAN single point, 2 runs (10 atoms): 10 s (36 k-points) and 15 s (120 k-points) on 4 vCPUs (AMD EPYC).", "r²SCAN single point with band energies, 2 runs (10 atoms, 72 k-points): 9 s (bands at 47 k-points) and 15 s (bands at 124 k-points) on 16 vCPUs (AMD EPYC).", "r²SCAN single point with band energies (10 atoms, 72 k-points, bands at 11 k-points): 13 s on 4 vCPUs (AMD EPYC).", "r²SCAN+SOC single point with band energies, 4 runs (10 atoms, 60 k-points): from 23 s (bands at 39 k-points) to 42 s (bands at 100 k-points) on 16 vCPUs (Intel Xeon), summing to 2.2 min.", "r²SCAN+SOC single point with band energies, 2 runs (10 atoms, 60 k-points): 2.1 min (bands at 221 k-points) and 2.3 min (bands at 222 k-points) on 16 vCPUs (Intel Xeon).", "BoltzTraP2, band interpolation and Boltzmann transport, 3 runs (10 atoms, 8 bands): from 12 s to 27 s (both of those: 662 irreducible k-points) on 4 vCPUs (AMD EPYC), summing to 60 s.", "BoltzTraP2, band interpolation and search for valleys (10 atoms, 8 bands, 225 irreducible k-points): 6 s on 4 vCPUs (AMD EPYC).", "Together these used 2.0 vCPU-hours."]}}